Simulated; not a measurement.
{"formula": "TiVInC", "space_group": "P-6m2", "property": "relaxed structure and formation energy", "method": {"name": "r²SCAN", "program": "dft", "known_error": "On magnetic metals in our tests, it missed measured formation enthalpies by 0.08 eV per atom and volumes by 2% on average. Its competing phases and elements may have used any of our builds. Put on one zero, their energies agreed within 0.13 meV per atom in nine of ten, but about one magnetic run in fifty ended in another state."}, "notes": ["A learned potential took the relaxation's first steps, and DFT finished it. No distortion of lower symmetry was looked for, except any that an order of spins or orbitals brings, so the crystal may be unstable against one.", "The hull is built from a list of measured and predicted phases of these elements, in the same method. Most of those were relaxed by a learned potential and then loosely by DFT, which in a few left the potential's cell as it was.", "In our tests the cohesive energies of 22 transition metals missed by 0.4 eV per atom on average, and a compound carries its elements' errors in proportion.", "The states at the Fermi level are averaged over about 0.1 eV.", "A label such as In1 counts that element's sites, in the structure's order.", "The formation energy is relative to ω-Ti (lower in r²SCAN than its usual form), bcc V, tetragonal In and graphite.", "Our list of phases has no other structure of this formula, so none was compared.", "r²SCAN can give a metal moments that are too large, or that the real one lacks, and can choose the wrong order."], "structure": {"cell": {"a": 3.077, "c": 13.802}, "sites": [["Ti", "2g", 0, 0, 0.3239], ["V", "2h", "1/3", "2/3", 0.1681], ["In", "1a", 0, 0, 0], ["In", "1d", "1/3", "2/3", 0.5], ["C", "2i", "2/3", "1/3", 0.2427]], "relaxed_in": "r²SCAN", "before_relaxation": {"source": "a calculated one from the Open Quantum Materials Database", "space_group": "P-6m2", "cell": {"a": 3.095, "c": 13.796}, "sites": [["Ti", "2g", 0, 0, 0.3232], ["V", "2h", "1/3", "2/3", 0.1689], ["In", "1a", 0, 0, 0], ["In", "1d", "1/3", "2/3", 0.5], ["C", "2i", "2/3", "1/3", 0.2421]]}}, "values": {"formation_energy_eV_per_atom": -0.609, "energy_above_hull_meV_per_atom": 7, "cohesive_energy_eV_per_atom": 5.45, "band_gap_eV": 0.0, "states_at_fermi_level_per_eV_per_atom": 0.42, "unenhanced_sommerfeld_coefficient_mJ_per_K2_per_mol_of_atoms": 0.98, "density_g_per_cm3": 6.62, "volume_Å3_per_atom": 14.15, "magnetic_order": "antiferromagnetic", "kind_of_order_is_decided_in_this_method": true, "net_moment_μB_per_formula_unit": 0.0, "dimensions_of_bonding": 3, "is_polar": false, "nearest_neighbours_Å": {"V–C": 2.05, "Ti–C": 2.1, "V–In": 2.92, "Ti–In": 3.01}, "neighbours": {"Ti": "3 C at 2.10 Å, 3 V at 2.79 Å, 3 In at 3.01 Å and 6 Ti at 3.08 Å", "V": "3 C at 2.05 Å, 3 Ti at 2.79 Å, 3 In at 2.92 Å and 6 V at 3.08 Å", "In1": "6 V at 2.92 Å and 6 In at 3.08 Å [anticuboctahedron]", "In2": "6 Ti at 3.01 Å and 6 In at 3.08 Å [anticuboctahedron]", "C": "3 V at 2.05 Å and 3 Ti at 2.10 Å [CV₃Ti₃ octahedron, angles 84 to 97°]"}, "lowest_mixture_of_other_formulas": [{"formula": "Ti2InC", "space_group": "P6_3/mmc", "share_of_atoms": 0.5, "formation_energy_eV_per_atom": -0.794, "structure_is_from": "the Materials Project"}, {"formula": "V2InC", "space_group": "P6_3/mmc", "share_of_atoms": 0.5, "formation_energy_eV_per_atom": -0.438, "structure_is_from": "the Materials Project"}], "energy_above_that_mixture_meV_per_atom": 7}, "notes_on_the_results": {"notes": ["Through its 3 C, Ti shares edges with 3 V, and corners with 6 Ti (Ti–C–Ti 94°) and 3 V. Through its 3 C, V shares edges with 3 Ti, and corners with 3 Ti and 6 V (V–C–V 97°). That count leaves out In."]}, "run_times": {"relaxation_and_ground_state": ["The learned potential PET-OMat, first guess at the structure, which DFT may not use (8 atoms): 8 s on 4 vCPUs (Intel Xeon).", "r²SCAN single point, 6 runs (8 atoms): from 7 s (432 k-points, light settings) to 34 s (1,024 k-points, spin-polarised) on 4 vCPUs (AMD EPYC), summing to 1.7 min.", "r²SCAN single point, 4 runs (spin-polarised): from 11 s (16 atoms, 288 k-points, light settings) to 74 s (32 atoms, 108 k-points, light settings) on 16 vCPUs, summing to 1.9 min.", "r²SCAN relaxation, 2 runs (8 atoms, 432 k-points, spin-polarised): 17 s (6 steps) and 22 s (5 steps) on 16 vCPUs (Intel Xeon).", "r²SCAN single point, 4 runs (16 atoms, spin-polarised, light settings): from 30 s (216 k-points) to 62 s (288 k-points) on 16 vCPUs, summing to 3.5 min.", "r²SCAN single point with band energies (8 atoms, 1,024 k-points, bands at 244 k-points, spin-polarised): 16 s on 16 vCPUs (AMD EPYC).", "Together these used 1.8 vCPU-hours."]}}